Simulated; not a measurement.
{"formula": "Sr2EuSbO6", "space_group": "P2_1/c", "property": "infrared spectrum", "method": {"name": "r²SCAN, from the harmonic vibrations at Γ and the Born charges, with those charges from Berry phases, and with the electronic permittivity in HSE06", "program": "dft", "known_error": "In our tests of r²SCAN on 200 measured infrared and Raman lines of 41 crystals, half of the frequencies were within 1.6% and nine in ten within 7%, soft ones worst, but no intensity was compared with a measurement; none of those tests was on a magnet."}, "notes": ["In our tests HSE06's electronic permittivity was 5% below the measured one in MnO, but 20 and 51% above it in two compounds of Eu.", "By symmetry, the optical modes are 12Ag + 12Bg, seen in Raman spectra alone; and 17Au + 16Bu, seen in infrared spectra alone.", "Only a few kinds of bond are examined in naming a mode's motion, so it may also stretch others.", "The lines are at their harmonic, transverse frequencies. Stability away from Γ wasn't calculated. Intensities are areas, averaged over directions and for a mole of the formula as it's written. A relative one has the largest as 100, and is null where symmetry forbids the line. Brackets give the direction of the field that is absorbed. Only the main shares of the kinetic energy are given.", "The values leave out spin–orbit coupling.", "The remaining notes are on the crystal's structure and ground state.", "r²SCAN puts Eu's filled 4f levels too high, which narrows the gap of a compound of divalent Eu or closes it, and its volume can be 5% too small. It also binds trivalent Eu too weakly, by about 0.6 eV for each Eu atom beyond its usual error, in our test against measurement.", "Beside the open 4f shell of trivalent Ce, Eu or Yb, the gap in r²SCAN usually opens at the 4f levels, and was 4 to 8 times too narrow in our tests on five oxides.", "r²SCAN can choose the wrong magnetic order, or give one to a crystal that really has none."], "caution": "Some of these results are doubtful; see the notes after them.", "values": {"infrared_active_lines": 33, "strongest_line_cm-1": 351, "its_intensity_km_per_mol": 1021, "total_intensity_km_per_mol": 7961, "highest_polar_longitudinal_frequency_cm-1": 706, "lines": [{"frequency_cm-1": 85, "symmetry": "Au (∥ b)", "relative_intensity": 0, "raman_active": false, "kinetic_energy": "Sr 42%, Eu 31%"}, {"frequency_cm-1": 91, "symmetry": "Bu (⊥ b)", "relative_intensity": 1, "raman_active": false, "kinetic_energy": "Eu 54%, Sr 34%"}, {"frequency_cm-1": 101, "symmetry": "Au (∥ b)", "relative_intensity": 2, "raman_active": false, "kinetic_energy": "Sr 68%, Eu 22%"}, {"frequency_cm-1": 103, "symmetry": "Ag", "relative_intensity": null, "raman_active": true, "kinetic_energy": "Sr 71%, O 29%"}, {"frequency_cm-1": 110, "symmetry": "Bu (⊥ b)", "relative_intensity": 9, "raman_active": false, "kinetic_energy": "Sr 40%, Sb 33%, O 25%"}, {"frequency_cm-1": 112, "symmetry": "Ag", "relative_intensity": null, "raman_active": true, "kinetic_energy": "Sr 67%, O 33%"}, {"frequency_cm-1": 113, "symmetry": "Bg", "relative_intensity": null, "raman_active": true, "kinetic_energy": "Sr 90%"}, {"frequency_cm-1": 121, "symmetry": "Au (∥ b)", "relative_intensity": 3, "raman_active": false, "kinetic_energy": "Sr 54%, Sb 23%"}, {"frequency_cm-1": 123, "symmetry": "Ag", "relative_intensity": null, "raman_active": true, "kinetic_energy": "Sr 91%"}, {"frequency_cm-1": 127, "symmetry": "Au (∥ b)", "relative_intensity": 0, "raman_active": false, "kinetic_energy": "Eu 74%, Sb 20%"}, {"frequency_cm-1": 131, "symmetry": "Bu (⊥ b)", "relative_intensity": 15, "raman_active": false, "kinetic_energy": "Sr 60%, Eu 20%"}, {"frequency_cm-1": 141, "symmetry": "Bg", "relative_intensity": null, "raman_active": true, "kinetic_energy": "Sr 93%"}, {"frequency_cm-1": 141, "symmetry": "Bg", "relative_intensity": null, "raman_active": true, "kinetic_energy": "Sr 55%, O 45%"}, {"frequency_cm-1": 144, "symmetry": "Bu (⊥ b)", "relative_intensity": 14, "raman_active": false, "kinetic_energy": "Sr 61%, Eu 17%"}, {"frequency_cm-1": 147, "symmetry": "Au (∥ b)", "relative_intensity": 13, "raman_active": false, "kinetic_energy": "Sr 62%, Eu 17%"}, {"frequency_cm-1": 148, "symmetry": "Bg", "relative_intensity": null, "raman_active": true, "kinetic_energy": "O 55%, Sr 45%"}, {"frequency_cm-1": 168, "symmetry": "Bg", "relative_intensity": null, "raman_active": true, "kinetic_energy": "O 98%", "motion": "turns SbO₆ groups"}, {"frequency_cm-1": 172, "symmetry": "Ag", "relative_intensity": null, "raman_active": true, "kinetic_energy": "Sr 57%, O 43%"}, {"frequency_cm-1": 174, "symmetry": "Au (∥ b)", "relative_intensity": 17, "raman_active": false, "kinetic_energy": "Sb 38%, O 31%, Eu 28%", "motion": "shifts SbO₆ groups"}, {"frequency_cm-1": 185, "symmetry": "Bu (⊥ b)", "relative_intensity": 43, "raman_active": false, "kinetic_energy": "Eu 49%, O 29%, Sb 21%"}, {"frequency_cm-1": 187, "symmetry": "Bu (⊥ b)", "relative_intensity": 36, "raman_active": false, "kinetic_energy": "Eu 59%, O 26%"}, {"frequency_cm-1": 196, "symmetry": "Au (∥ b)", "relative_intensity": 30, "raman_active": false, "kinetic_energy": "Eu 42%, O 29%, Sb 28%"}, {"frequency_cm-1": 203, "symmetry": "Bu (⊥ b)", "relative_intensity": 13, "raman_active": false, "kinetic_energy": "O 31%, Eu 30%, Sr 24%"}, {"frequency_cm-1": 204, "symmetry": "Ag", "relative_intensity": null, "raman_active": true, "kinetic_energy": "O 90%", "motion": "turns SbO₆ groups"}, {"frequency_cm-1": 206, "symmetry": "Au (∥ b)", "relative_intensity": 0, "raman_active": false, "kinetic_energy": "O 43%, Eu 30%, Sr 22%"}, {"frequency_cm-1": 244, "symmetry": "Au (∥ b)", "relative_intensity": 1, "raman_active": false, "kinetic_energy": "O 80%", "motion": "bends SbO₆ groups"}, {"frequency_cm-1": 249, "symmetry": "Bg", "relative_intensity": null, "raman_active": true, "kinetic_energy": "O 90%", "motion": "turns SbO₆ groups"}, {"frequency_cm-1": 252, "symmetry": "Ag", "relative_intensity": null, "raman_active": true, "kinetic_energy": "O 96%", "motion": "turns SbO₆ groups"}, {"frequency_cm-1": 254, "symmetry": "Au (∥ b)", "relative_intensity": 0, "raman_active": false, "kinetic_energy": "O 86%", "motion": "bends SbO₆ groups"}, {"frequency_cm-1": 266, "symmetry": "Bu (⊥ b)", "relative_intensity": 4, "raman_active": false, "kinetic_energy": "O 81%", "motion": "bends SbO₆ groups"}, {"frequency_cm-1": 269, "symmetry": "Bu (⊥ b)", "relative_intensity": 6, "raman_active": false, "kinetic_energy": "O 82%", "motion": "bends SbO₆ groups"}, {"frequency_cm-1": 301, "symmetry": "Au (∥ b)", "relative_intensity": 17, "raman_active": false, "kinetic_energy": "O 92%", "motion": "bends SbO₆ groups"}, {"frequency_cm-1": 322, "symmetry": "Bu (⊥ b)", "relative_intensity": 5, "raman_active": false, "kinetic_energy": "O 77%, Sb 19%", "motion": "bends SbO₆ groups"}, {"frequency_cm-1": 325, "symmetry": "Au (∥ b)", "relative_intensity": 75, "raman_active": false, "kinetic_energy": "O 50%, Sb 47%", "motion": "bends SbO₆ groups"}, {"frequency_cm-1": 338, "symmetry": "Ag", "relative_intensity": null, "raman_active": true, "kinetic_energy": "O 99%", "motion": "bends SbO₆ groups"}, {"frequency_cm-1": 341, "symmetry": "Bu (⊥ b)", "relative_intensity": 79, "raman_active": false, "kinetic_energy": "O 67%, Sb 30%", "motion": "bends SbO₆ groups"}, {"frequency_cm-1": 351, "symmetry": "Bu (⊥ b)", "relative_intensity": 100, "raman_active": false, "kinetic_energy": "O 67%, Sb 30%", "motion": "bends SbO₆ groups"}, {"frequency_cm-1": 364, "symmetry": "Bg", "relative_intensity": null, "raman_active": true, "kinetic_energy": "O 99%", "motion": "bends SbO₆ groups"}, {"frequency_cm-1": 368, "symmetry": "Bu (⊥ b)", "relative_intensity": 5, "raman_active": false, "kinetic_energy": "O 69%, Sb 25%", "motion": "bends SbO₆ groups"}, {"frequency_cm-1": 379, "symmetry": "Au (∥ b)", "relative_intensity": 2, "raman_active": false, "kinetic_energy": "O 69%, Sb 26%", "motion": "bends SbO₆ groups"}, {"frequency_cm-1": 391, "symmetry": "Bg", "relative_intensity": null, "raman_active": true, "kinetic_energy": "O 99%", "motion": "bends SbO₆ groups"}, {"frequency_cm-1": 398, "symmetry": "Ag", "relative_intensity": null, "raman_active": true, "kinetic_energy": "O 100%", "motion": "bends SbO₆ groups"}, {"frequency_cm-1": 402, "symmetry": "Ag", "relative_intensity": null, "raman_active": true, "kinetic_energy": "O 100%", "motion": "bends SbO₆ groups"}, {"frequency_cm-1": 430, "symmetry": "Bg", "relative_intensity": null, "raman_active": true, "kinetic_energy": "O 100%", "motion": "bends SbO₆ groups"}, {"frequency_cm-1": 443, "symmetry": "Au (∥ b)", "relative_intensity": 2, "raman_active": false, "kinetic_energy": "O 79%, Sb 16%", "motion": "bends SbO₆ groups"}, {"frequency_cm-1": 497, "symmetry": "Ag", "relative_intensity": null, "raman_active": true, "kinetic_energy": "O 100%", "motion": "stretches Sb–O antisymmetrically"}, {"frequency_cm-1": 506, "symmetry": "Bg", "relative_intensity": null, "raman_active": true, "kinetic_energy": "O 100%", "motion": "stretches Sb–O antisymmetrically"}, {"frequency_cm-1": 509, "symmetry": "Ag", "relative_intensity": null, "raman_active": true, "kinetic_energy": "O 100%", "motion": "stretches Sb–O antisymmetrically"}, {"frequency_cm-1": 572, "symmetry": "Bu (⊥ b)", "relative_intensity": 20, "raman_active": false, "kinetic_energy": "O 95%", "motion": "stretches Sb–O antisymmetrically"}, {"frequency_cm-1": 574, "symmetry": "Au (∥ b)", "relative_intensity": 32, "raman_active": false, "kinetic_energy": "O 93%", "motion": "stretches Sb–O antisymmetrically"}, {"frequency_cm-1": 576, "symmetry": "Au (∥ b)", "relative_intensity": 44, "raman_active": false, "kinetic_energy": "O 94%", "motion": "stretches Sb–O antisymmetrically"}, {"frequency_cm-1": 584, "symmetry": "Bu (⊥ b)", "relative_intensity": 87, "raman_active": false, "kinetic_energy": "O 94%", "motion": "stretches Sb–O antisymmetrically"}, {"frequency_cm-1": 592, "symmetry": "Au (∥ b)", "relative_intensity": 27, "raman_active": false, "kinetic_energy": "O 94%", "motion": "stretches Sb–O antisymmetrically"}, {"frequency_cm-1": 595, "symmetry": "Bu (⊥ b)", "relative_intensity": 78, "raman_active": false, "kinetic_energy": "O 94%", "motion": "stretches Sb–O antisymmetrically"}, {"frequency_cm-1": 656, "symmetry": "Bg", "relative_intensity": null, "raman_active": true, "kinetic_energy": "O 99%", "motion": "stretches Sb–O antisymmetrically"}, {"frequency_cm-1": 704, "symmetry": "Bg", "relative_intensity": null, "raman_active": true, "kinetic_energy": "O 100%", "motion": "stretches Sb–O symmetrically"}, {"frequency_cm-1": 715, "symmetry": "Ag", "relative_intensity": null, "raman_active": true, "kinetic_energy": "O 100%", "motion": "stretches Sb–O symmetrically"}]}, "structure": {"cell": {"a": 5.86, "b": 5.924, "c": 10.199, "beta": 125.44}, "sites": [["Sr", "4e", 0.2409, 0.0376, 0.7504], ["Eu", "2a", 0, 0, 0], ["Sb", "2d", 0.5, 0, 0.5], ["O", "4e", 0.1884, 0.1961, 0.4587], ["O", "4e", 0.2603, 0.7282, 0.4516], ["O", "4e", 0.3523, 0.0278, 0.2684]], "relaxed_in": "r²SCAN", "starting_structure": "a calculated one from the Open Quantum Materials Database"}, "ground_state": {"method": "r²SCAN", "program": "dft", "energy_above_hull_meV_per_atom": 0, "magnetic_order": "ferromagnetic"}, "notes_on_the_results": {"notes": ["The second strongest line, at 584 cm⁻¹, is 87% as strong as the strongest, so a small error could make them change places.", "The Born charges, as means over directions and each element's atoms, are 2.48 for Sr, 4.02 for Eu, 5.12 for Sb and −2.35 for O. A line's dipole needn't follow from the mean Born charges, since their principal values run from −3.38 to −1.74 for O.", "The remaining notes are on the crystal's structure and ground state.", "Learned potentials relaxed some other structures of this formula and put them higher, and DFT didn't calculate them, so one may still be lower.", "Its Eu has a moment of about 6 μB, which marks it as trivalent, or nearly so. The real trivalent ion has no moment in its ground state, since its orbital moment, which is left out here, cancels its spin. r²SCAN also puts its one empty majority-spin 4f level at or just above the Fermi level, which closes any real gap or makes it far too narrow."]}, "run_times": {"this_property": ["r²SCAN finite-difference Γ-point phonons with their ground state (20 atoms, 150 k-points, spin-polarised): 16 min on 16 vCPUs (AMD EPYC).", "r²SCAN single point with Berry-phase polarisation, 31 runs (20 atoms, 245 k-points, spin-polarised): 39 s to 1.7 min each on 16 vCPUs, summing to 41 min.", "HSE06 single point (20 atoms, 36 k-points, spin-polarised): 61 s on 16 vCPUs (AMD EPYC).", "HSE06 DFPT permittivity and Born charges with their ground state (20 atoms, 36 k-points, further k-points of its own for the field's response, spin-polarised): 7.0 min on 32 vCPUs (Intel Xeon).", "Together these used 19 vCPU-hours."]}}